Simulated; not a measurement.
{"formula": "MgSn2O5", "space_group": "Cmcm", "property": "doping limits", "method": {"name": "r²SCAN supercells of the charged native defects, at one k-point, corrected for their size, and set against HSE06's band edges", "program": "VASP 6.6.1, with our DFT code for the band edges and the permittivity, and pydefect 0.10.1 for the correction", "known_error": "Where two crystals' limits differed by 0.75 eV or more, the one with the lower value had reached the higher measured carrier density in 26 of 26 p-type pairs, mostly against three oxides, and 36 of 47 n-type ones, and in wide gaps the limits can be too hopeful by 0.7 eV or more."}, "notes": ["The limits are from vacancies of Mg, Sn and O; interstitial Mg, Sn and O; the antisites O on Mg, O on Sn, Mg on O, Sn on O, Sn on Mg and Mg on Sn. Net charges are in brackets, with any spin. With its electrons paired, each is taken at its usual charges, or, if it has none, at growing charges of both signs, up to one that is too great for it, and beyond 4 only as far as its ions' full charges lead. Unpaired electrons are tried where one of those states has a level for them. A listed state needn't be the defect's stable one anywhere in the gap, and at a high charge may include carriers that the host traps beside it. The supercell has 80 atoms, and its images lie 10.2 Å apart. There, at one mean-value k-point, away from Γ, VASP relaxed 98 defect structures with PBEsol, and then, with r²SCAN, each defect's best at each charge that it held. A relaxation stops, often at its first step in the second functional, once it is predicted to gain under 4 meV more in the first or 8 meV in the second, and that gain is counted. One that runs out of steps may have up to 50 meV left. The size correction (after Kumagai and Oba) uses a static permittivity of 8.1 to 10.8 by axis.", "A limit is the Fermi level at which the first of these native defects costs nothing, and says nothing of whether a dopant dissolves or is shallow.", "The remaining notes are on the crystal's structure and ground state.", "The gap in r²SCAN is typically 20 to 30% too narrow, by our tests."], "caution": "Some of these results are doubtful; see the notes after them.", "structure": {"cell": {"a": 3.941, "b": 10.319, "c": 10.214}, "sites": [["Mg", "4c", 0, 0.1877, 0.25], ["Sn", "8f", 0, 0.1356, 0.5666], ["O", "4c", 0, 0.7745, 0.25], ["O", "8f", 0, 0.0516, 0.1151], ["O", "8f", 0, 0.3059, 0.0642]], "relaxed_in": "r²SCAN", "starting_structure": "a calculated one from the Materials Project"}, "values": {"host_band_gap_eV": 3.6, "p_type_limit_above_valence_band_eV": 1.72, "n_type_limit_below_conduction_band_eV": -0.6, "growth_for_these_limits": "the best for each doping"}, "ground_state": {"method": "r²SCAN", "program": "our DFT code", "energy_above_hull_meV_per_atom": 57, "magnetic_order": "none"}, "notes_on_the_results": {"notes": ["Aligned by the mean electrostatic potential, HSE06's valence-band top lies 0.76 eV below r²SCAN's, and its conduction-band bottom 0.21 eV above r²SCAN's, whose gap is 2.62 eV with the supercell's settings. These values leave out spin–orbit coupling, which hardly changes the ground state's gap. The chemical potentials are bounded by the crystal's competing phases, calculated in our DFT code with r²SCAN at 0 K, and by O₂ at 1000 K and 1 bar, with free energies from CODATA and the NIST-JANAF tables. Any lower form of its own formula is ignored. These energies put the crystal 57 meV per atom above its competing phases of other formulas, so it is taken as level with them, which narrows the chemical potentials' range or fixes them. No growth is in equilibrium with so unstable a crystal. Its own atoms' chemical potentials are on average 0.06 eV higher than those that are used, and one element's may be many times that, which could shift a limit either way.", "p-type limit: 1.72 eV, counted from the valence-band top into the gap. With the Fermi level there, interstitial Mg (2+) costs nothing. This is with chemical potentials, counted from the elements at 0 K, of −4.88 eV for Mg, −3.41 eV for Sn and −1.10 eV for O, in equilibrium with O₂ gas at 1000 K and 1 bar, solid SnO₂ from the Materials Project and solid Mg₂SnO₄ from Alexandria. The limit depends on how stable solid Mg₂SnO₄ really is, for which only a predicted structure was used.", "In that growth, with the Fermi level at the valence-band top, the formation energies, in the order in which the donors would pin it, are −3.45 eV for interstitial Mg (2+), −3.42 eV for Sn on Mg (2+), −4.46 eV for interstitial Sn (4+), −2.03 eV for the O vacancy (2+), −3.80 eV for Mg on O (4+), −2.43 eV for interstitial Sn (3+, spin 1/2), −1.87 eV for Mg on O (3+, spin 1/2), −3.70 eV for Sn on O (6+), −2.15 eV for Sn on O (4+), −2.51 eV for Sn on O (5+, spin 1/2), −0.82 eV for interstitial Sn (2+), −0.27 eV for Mg on O (2+), −0.03 eV for Sn on O (3+, spin 1/2), 0.36 eV for the O vacancy (+, spin 1/2), 2.27 eV for Sn on O (2+), 3.86 eV for O on Mg (2+), 3.89 eV for O on Mg (+, spin 1/2) and 7.12 eV for O on Sn (+, spin 3/2). Interstitial Mg (2+) has 5 O at 2.10 Å.", "n-type limit: −0.60 eV, counted from the conduction-band bottom into the gap, and so inside the band. Only with the Fermi level there would Mg on Sn (2−) cost nothing. This is with chemical potentials, counted from the elements at 0 K, of −3.18 eV for Mg, 0.00 eV for Sn and −2.80 eV for O, in equilibrium with elemental Sn, solid SnO₂ from the Materials Project and solid Mg₂SnO₄ from Alexandria. The limit depends on how stable solid Mg₂SnO₄ really is, for which only a predicted structure was used.", "In that growth, with the Fermi level at the conduction-band bottom, the formation energies, in the order in which the acceptors would pin it, are 1.20 eV for Mg on Sn (2−), 2.82 eV for the Mg vacancy (2−), 2.98 eV for interstitial O (2−), 6.99 eV for the Sn vacancy (4−), 6.79 eV for the Sn vacancy (3−, spin 1/2), 10.27 eV for O on Sn (4−), 2.63 eV for Mg on Sn (−, spin 1/2), 9.87 eV for O on Sn (3−, spin 1/2), 3.82 eV for interstitial O (−, spin 1/2), 7.79 eV for O on Mg (2−), 4.20 eV for the Mg vacancy (−, spin 1/2), 10.12 eV for O on Sn (2−), 7.44 eV for O on Mg (−, spin 1/2) and 11.02 eV for O on Sn (−, spin 1/2). Where a defect costs more at a greater charge, by these energies it never takes that charge with the Fermi level in the gap. Mg on Sn (2−) has 6 O at 1.99 to 2.33 Å, where Sn had 6 O at 1.99 to 2.21 Å.", "HSE06 often falls short in a gap this wide. DD-RSH-CAM, a hybrid whose exact exchange follows the crystal's screening in r²SCAN, puts the band edges 5.2 eV apart, by our DFT code and without spin–orbit coupling. In oxides that is often 0.5 eV or more too wide. With its edges in place of HSE06's, the same defects would give a p-type limit of 2.95 eV and an n-type limit of −0.20 eV. In our tests on four oxides and nitrides, published n-type limits lay within about 0.2 eV of DD-RSH-CAM's, and three p-type ones between the two hybrids'.", "O on Mg (4+), O on Mg (3+) and O on Sn (2+) are left out, since each doesn't hold that charge here, and takes electrons from the valence band or from distant atoms. O on Mg (4−), O on Mg (3−), O on Sn (6−), O on Sn (5−), Mg on O (2−), Mg on O (−), Sn on O (2−) and Sn on O (−) are left out, since each doesn't hold that charge here, and gives electrons to the conduction band or to distant atoms. Whether a defect holds a charge was tested only in PBEsol or r²SCAN, so a state that is left out might be held with the Fermi level between r²SCAN's band edge and HSE06's. The n-type limit lies beyond r²SCAN's own band edge, so such a state could pin the Fermi level sooner."]}, "run_times": {"this_property": ["Our DFT code, r²SCAN single point (16 atoms, 48 k-points): 13 s on 4 vCPUs (Intel Xeon Platinum 8488C).", "Our DFT code, HSE06 single point with band energies (16 atoms, 81 k-points, bands at 3 k-points): 86 s on 16 vCPUs (AMD EPYC).", "Our DFT code, r²SCAN single point with band energies (16 atoms, 96 k-points, bands at 4 k-points): 8 s on 4 vCPUs (Intel Xeon 6975P-C).", "Our DFT code, r²SCAN DFPT Γ-point phonons, permittivity and Born charges with their ground state (16 atoms, 80 k-points, further k-points of its own for the field's response): 88 s on 4 vCPUs (Intel Xeon 6975P-C).", "pydefect, finite-size charge corrections, 131 runs: 2 to 3 s each on 4 vCPUs (AMD EPYC), summing to 5.6 min.", "Our DFT code, r²SCAN DFPT permittivity and Born charges with their ground state (16 atoms, 80 k-points, further k-points of its own for the field's response): 52 s on 4 vCPUs (Intel Xeon 6975P-C).", "Our DFT code, RPA@r²SCAN dielectric matrix at one q-point with its ground state (16 atoms, 3 k-points, 867 empty bands, 150 eV screening cutoff): 14 s on 16 vCPUs (AMD EPYC).", "Our DFT code, DD-RSH-CAM single point (16 atoms, 81 k-points): 59 s on 16 vCPUs (AMD EPYC).", "Our DFT code, DD-RSH-CAM's screened stand-in single point with band energies (16 atoms, 81 k-points, bands at 3 k-points): 2.7 min on 16 vCPUs (AMD EPYC).", "Its runs, timed or not, include those on the perfect crystal, and any on an element, but not those behind its hull of competing phases."]}}